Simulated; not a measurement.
{"formula": "SrCa5Se6", "space_group": "C2/m", "property": "refractive index and optical absorption", "method": {"name": "r²SCAN+rVV10 by independent particles, moved to HSE06's gap, without excitons, local fields, phonons or spin–orbit coupling", "program": "dft", "known_error": "In our tests on 54 crystals with direct gaps over 1.2 eV, it missed the refractive index measured below the gap by 3% on average, while Abbe numbers were about a quarter too high, and absorption near the edge was often only half the measured."}, "notes": ["The onsets share the error of HSE06's gap. In our tests on 150 semiconductors to which it gave 1 to 4 eV, HSE06 missed the measured gap by 0.3 eV on average, and was up to about 1 eV too narrow in ionic ones.", "Coordinates of k are in the reciprocal axes of the conventional cell.", "The remaining notes are on the crystal's structure and ground state.", "The gap in r²SCAN+rVV10 is typically 20 to 30% too narrow, by our tests."], "caution": "Some of these results are doubtful; see the notes after them.", "structure": {"cell": {"a": 7.308, "b": 12.658, "c": 7.307, "beta": 109.48}, "sites": [["Sr", "2a", 0, 0, 0], ["Ca", "2d", 0, 0.5, 0.5], ["Ca", "4g", 0, 0.333, 0], ["Ca", "4h", 0, 0.1658, 0.5], ["Se", "4i", 0.256, 0, 0.7452], ["Se", "8j", 0.2447, 0.3295, 0.7458]], "relaxed_in": "r²SCAN+rVV10", "starting_structure": "a calculated one from the Alexandria database"}, "values": {"refractive_index_at_long_wavelengths": 2.23, "electronic_permittivity": 4.98, "refractive_index_at_589_nm": 2.34, "birefringence_at_long_wavelengths": 0.0, "birefringence_at_589_nm": 0.0, "abbe_number": 16, "onset_of_direct_absorption_at_1_per_μm_eV": 3.86, "onset_above_band_gap_eV": 0.88, "onset_of_direct_absorption_at_10_per_μm_eV": 3.99, "direct_absorption_at_589_nm_per_μm": 0, "efficiency_of_an_ideal_solar_cell_0.5_μm_thick_by_direct_absorption_percent": 0.1}, "ground_state": {"method": "r²SCAN+rVV10", "program": "dft", "energy_above_hull_meV_per_atom": 8, "magnetic_order": "none"}, "notes_on_the_results": {"notes": ["Every transition is moved up by 0.55 eV, which makes the least direct gap 3.67 eV, as in HSE06. The band gap in HSE06 is 2.98 eV, and without phonons nothing is absorbed between the two.", "The transition across r²SCAN+rVV10's least direct gap, at a point near k = (0, 0.85, 0), is forbidden or nearly so: its Kane energy 2|p|²/m is under 0.01 eV. The first transition at that point whose mean Kane energy is 1 eV or more lies 0.32 eV higher.", "The polarisations' onsets lie close together: their spread, from where one reaches 1 per μm to where all do, is 0.04 eV.", "Up to 11 eV, the mean ε₂, smoothed by 0.1 eV, has a peak of 8.0 at 6.7 eV.", "Sunlight (AM1.5G) offers 2.0 mA/cm² above the band gap of 2.98 eV, of which a film 500 nm thick on a mirror, with no reflection at its front, absorbs 0.1 by direct transitions. With only the radiative loss of a perfect absorber with that gap, a film's efficiency would be 0.1%. With so indirect a gap a real film also absorbs with a phonon's help, as silicon does, and could be far more efficient.", "Spin–orbit coupling, which is left out, narrows the least direct gap by 0.09 eV, and may move the onsets by as much."]}, "run_times": {"this_property": ["HSE06 single point with band energies (12 atoms, 36 k-points, bands at 3 k-points): 40 s on 16 vCPUs (AMD EPYC).", "r²SCAN+rVV10 single point with independent-particle optics, 2 runs (12 atoms, 60 k-points): 41 s (1 k-point for the optics, 56 empty bands) and 17 min (88 empty bands, k·p interpolation between the k-points) on 4 vCPUs (AMD EPYC).", "Together these used 81 vCPU-minutes."]}}